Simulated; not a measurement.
{"material": "P4₂/mnm TaO₂(100) on I4/mmm WSi₂(101)", "family": "joints between two conductors", "design": {"substrate": "WSi2", "film": "TaO2", "fit": 1}, "method": "One abrupt interface between two stoichiometric slabs in vacuum, at 0 K, with the film strained to the substrate. Indices are on the axes of each space group's standard setting. Each crystal was relaxed beforehand in r²SCAN+rVV10 in VASP. The learned potential PET-MAD ranked its faces and endings, and with D3 chose the arrangement, and but for magnetic metals and some other magnets set the film's thinning and inner displacements and each slab's far face, which DFT holds as they are. r²SCAN+rVV10 in our DFT code (PAW, 480 eV, dipole correction) relaxed up to 6 Å on each side of the interface, and the same atoms of each slab alone, for up to three pairs of endings. The values are those of the pair with the highest work of separation less the cost of its two cuts, which is the potential's less what the bare slabs gain in DFT.", "check_against_measurements": {"summary": "The works were compared with published values for 30 pairs. The 6 pairs of solid elements, whose values rest on estimated surface energies, were 0.27 J/m² off (root mean square), but the 24 of a metal on a carbide, nitride or boride, mostly measured as liquid drops and then raised by 28% (the median by which the solid metals' calculated surface energies exceed their liquids' measured surface tensions), were 1.3 J/m² too high on average, and their differences hardly beat predicting none (1.15 against 1.26 J/m²). The work functions of 41 faces, nearly all of elements, were 0.31 eV off, and 0.11 eV too low on average. Works between other compounds, and the distance, are unchecked. About a fifth of the library was added after this comparison: most of its magnets, ordered alloys and semimetals, every crystal of over 24 atoms, and those with Pr, Nd or a noble gas.", "properties": {"work of separation": {"bar": "missed, with an error in a change of 1.18 J/m², against a bar of 0.45 and 1.44 for predicting no change", "least_change_taken_as_resolved": "1.45 J/m²"}, "contact potential": {"bar": "missed, with an error in a change of 0.41 eV, against a bar of 0.30 and 0.82 for predicting no change", "least_change_taken_as_resolved": "0.45 eV"}}}, "warnings": ["Nothing tests how far the two crystals would react in time, or whether this interface could be grown. Other faces, endings or oxygen contents can give very different values."], "caution": "Some of these results are doubtful; see the notes after them.", "substrate": {"formula": "WSi2", "space_group": "I4/mmm", "lattice_lengths_A": [3.204, 3.204, 7.795], "face": "(101)", "cells_in_the_ending": 1, "outer_planes_before_relaxing": "Si, W at 1.0 Å, Si at 2.0 Å, Si at 3.0 Å", "on_the_relaxed_bare_face": "each element's outermost atom lies at a depth of 0.0 Å for Si and 1.0 Å for W", "bare_work_function_eV": 5.18}, "film": {"formula": "TaO2", "space_group": "P4_2/mnm", "lattice_lengths_A": [4.948, 4.948, 2.853], "face": "(100)", "cells_in_the_ending": 1, "outer_planes_before_relaxing": "O, Ta at 1.1 Å, O at 2.1 Å, O at 2.5 Å", "on_the_relaxed_bare_face": "each element's outermost atom lies at a depth of 0.0 Å for O and 1.4 Å for Ta", "note": "The lattice lengths are the unstrained crystal's, and the bare levels the strained film's.", "bare_work_function_eV": 4.47}, "fit": "6 cells of TaO₂(100) on 6 of WSi₂(101), with [001] along [10-1], in 81.0 Å² and 162 atoms; the film is strained by −1.6% and −2.9% in the plane and +2.8% along its normal", "values": {"work_of_separation_J_per_m2": 1.49, "shortest_distance_across_A": 1.7, "contact_potential_eV": -0.71}, "standard_errors": {}, "definitions": {"work_of_separation_J_per_m2": "The energy to part the interface into two relaxed slabs, with the film still strained.", "shortest_distance_across_A": "The shortest distance between an atom of the substrate and one of the film.", "contact_potential_eV": "The film's work function less the substrate's, on the bare faces that join."}, "search": ["the learned potential PET-MAD, with D3's dispersion, relaxed 32 placings, and has a work of separation of 1.44 J/m² for this one", "WSi₂ ends, before relaxing and in one cell of its face, in Si, W at 1.0 Å, Si at 2.0 Å, Si at 3.0 Å", "TaO₂ ends, before relaxing and in one cell of its face, in O, Ta at 1.1 Å, O at 2.1 Å, O at 2.5 Å"], "other_endings": [], "bonding": "shortest distance across 1.70 Å (O–Si, the film's atom first); contacts within 1.17 times their covalent radii and 0.7 Å of both atoms' shortest: O–Si 4.9 per nm² at 1.70–1.74 Å, O–W 2.5 per nm² at 2.13–2.25 Å, Ta–Si 4.9 per nm² at 2.46–2.78 Å, Ta–W 3.7 per nm² at 3.01–3.04 Å", "structure": {"cell_A": [[0.0, 8.428, 0.0], [-9.611, 0.0, 0.0], [0.0, 0.0, 38.4]], "symbols": "Si W Si Si W Si Si W Si Si W Si Si W Si Si W Si Si W Si Si W Si Si W Si Si W Si Si W Si Si W Si Si W Si Si W Si Si W Si Si W Si Si W Si Si W Si Si W Si Si W Si Si W Si Si W Si Si W Si Si W Si O Ta O O Ta O O Ta O O Ta O O Ta O O Ta O O Ta O O Ta O O Ta O O Ta O O Ta O O Ta O O Ta O O Ta O O Ta O O Ta O O Ta O O Ta O O Ta O O Ta O O Ta O O Ta O O Ta O O Ta O O Ta O O Ta O O Ta O O Ta O O Ta O O Ta O", "substrate_atoms": 72, "positions_from_the_learned_potential_A": [[-6.4, 7.27, 7.26], [-6.4, 4.83, 8.2], [-4.8, 6.61, 9.1], [-6.41, 8.42, 10.09], [-6.41, 6.01, 11.12], [-4.8, 7.8, 12.08], [-4.8, 5.4, 13.07], [-6.41, 7.18, 14.03], [-6.42, 4.77, 15.1], [-4.81, 6.62, 15.95], [-7.94, 4.1, 17.13], [-6.29, 6.04, 17.83], [-4.8, 3.05, 7.26], [-4.8, 0.61, 8.2], [-3.2, 2.4, 9.1], [-4.8, 4.21, 10.09], [-4.81, 1.79, 11.12], [-3.2, 3.59, 12.08], [-3.21, 1.21, 13.05], [-4.81, 3.01, 14.08], [-4.8, 0.6, 15.0], [-3.2, 2.42, 16.12], [-6.41, 8.35, 16.85], [-5.18, 1.6, 18.19], [-3.2, 7.27, 7.26], [-3.2, 4.83, 8.2], [-1.6, 6.61, 9.1], [-3.2, 8.42, 10.09], [-3.2, 6.01, 11.12], [-1.6, 7.8, 12.08], [-1.6, 5.4, 13.08], [-3.21, 7.2, 14.03], [-3.2, 4.77, 15.12], [-1.6, 6.62, 15.96], [-4.76, 4.14, 17.18], [-3.28, 6.14, 17.74], [-1.6, 3.05, 7.26], [-1.6, 0.61, 8.2], [-9.61, 2.4, 9.1], [-1.6, 4.21, 10.09], [-1.6, 1.79, 11.12], [-9.61, 3.59, 12.08], [-0.0, 1.2, 13.05], [-1.61, 3.01, 14.06], [-1.63, 0.61, 14.99], [-9.61, 2.43, 16.01], [-3.2, 0.04, 16.89], [-1.43, 1.67, 17.82], [-9.61, 7.27, 7.26], [-9.61, 4.83, 8.2], [-8.01, 6.61, 9.1], [-9.61, 8.42, 10.09], [-9.61, 6.01, 11.12], [-8.01, 7.8, 12.08], [-8.01, 5.4, 13.08], [-0.0, 7.19, 14.03], [-9.59, 4.78, 15.13], [-8.06, 6.54, 16.09], [-1.58, 4.29, 17.06], [-0.3, 6.35, 18.26], [-8.01, 3.05, 7.26], [-8.01, 0.61, 8.2], [-6.4, 2.4, 9.1], [-8.01, 4.21, 10.09], [-8.01, 1.79, 11.12], [-6.41, 3.59, 12.08], [-6.4, 1.19, 13.05], [-8.0, 3.0, 14.06], [-8.01, 0.56, 14.98], [-6.36, 2.4, 16.04], [-0.07, 8.38, 16.79], [-8.06, 1.5, 17.75], [-1.87, 1.06, 31.14], [-2.33, 2.46, 29.89], [-8.45, 1.06, 29.24], [-1.09, 2.47, 28.45], [-9.48, 1.06, 27.47], [-8.29, 2.47, 26.53], [-1.12, 1.06, 25.96], [-2.26, 2.46, 24.95], [-8.2, 1.06, 23.99], [-0.98, 2.46, 23.45], [-9.46, 1.07, 22.35], [-8.19, 2.52, 21.57], [-1.16, 1.04, 20.91], [-2.43, 2.53, 19.95], [-8.28, 1.17, 19.43], [-6.68, 1.06, 31.14], [-7.14, 2.46, 29.89], [-3.65, 1.06, 29.24], [-5.9, 2.47, 28.45], [-4.67, 1.06, 27.47], [-3.49, 2.47, 26.53], [-5.92, 1.06, 25.96], [-7.06, 2.46, 24.95], [-3.41, 1.05, 23.98], [-5.73, 2.45, 23.4], [-4.71, 0.93, 22.36], [-3.64, 2.45, 21.59], [-6.02, 0.98, 20.88], [-6.94, 2.64, 19.87], [-3.78, 0.98, 19.04], [-1.87, 6.68, 31.14], [-2.33, 8.08, 29.89], [-8.45, 6.68, 29.24], [-1.09, 8.09, 28.45], [-9.48, 6.68, 27.47], [-8.29, 8.09, 26.53], [-1.12, 6.68, 25.96], [-2.26, 8.08, 24.95], [-8.23, 6.68, 24.01], [-0.96, 8.13, 23.47], [-9.51, 6.81, 22.39], [-8.28, 8.06, 21.48], [-1.23, 6.74, 20.95], [-2.17, 8.16, 19.67], [-8.6, 6.64, 19.36], [-6.68, 6.68, 31.14], [-7.14, 8.08, 29.89], [-3.65, 6.68, 29.24], [-5.9, 8.09, 28.45], [-4.67, 6.68, 27.47], [-3.49, 8.09, 26.53], [-5.92, 6.68, 25.96], [-7.06, 8.08, 24.95], [-3.39, 6.68, 23.98], [-5.77, 8.06, 23.46], [-4.62, 6.7, 22.37], [-3.48, 8.14, 21.4], [-5.96, 6.73, 20.94], [-7.03, 7.96, 19.71], [-3.5, 6.57, 19.4], [-1.87, 3.87, 31.14], [-2.33, 5.27, 29.89], [-8.45, 3.87, 29.24], [-1.09, 5.28, 28.45], [-9.48, 3.87, 27.47], [-8.29, 5.28, 26.53], [-1.12, 3.87, 25.96], [-2.26, 5.27, 24.95], [-8.23, 3.87, 24.05], [-0.92, 5.28, 23.4], [-9.44, 3.76, 22.45], [-8.41, 5.29, 21.65], [-1.11, 3.77, 20.95], [-2.15, 5.14, 19.89], [-8.41, 3.9, 19.2], [-6.68, 3.87, 31.14], [-7.14, 5.27, 29.89], [-3.65, 3.87, 29.24], [-5.9, 5.28, 28.45], [-4.67, 3.87, 27.47], [-3.49, 5.28, 26.53], [-5.92, 3.87, 25.96], [-7.06, 5.27, 24.95], [-3.43, 3.86, 24.05], [-5.77, 5.3, 23.46], [-4.64, 3.98, 22.47], [-3.41, 5.2, 21.56], [-5.9, 3.94, 20.98], [-7.17, 5.27, 20.01], [-3.7, 3.86, 19.15]], "relaxed_positions_A": [[-6.4, 7.27, 7.26], [-6.4, 4.83, 8.2], [-4.8, 6.61, 9.1], [-6.41, 8.42, 10.09], [-6.41, 6.01, 11.12], [-4.8, 7.8, 12.08], [-4.81, 5.39, 13.07], [-6.41, 7.18, 14.04], [-6.42, 4.77, 15.09], [-4.81, 6.6, 15.96], [-7.91, 4.06, 17.17], [-6.26, 6.11, 17.84], [-4.8, 3.05, 7.26], [-4.8, 0.61, 8.2], [-3.2, 2.4, 9.1], [-4.8, 4.21, 10.09], [-4.81, 1.79, 11.12], [-3.2, 3.59, 12.08], [-3.21, 1.2, 13.06], [-4.81, 3.01, 14.09], [-4.8, 0.6, 15.0], [-3.23, 2.41, 16.16], [-6.4, 8.34, 16.84], [-5.12, 1.56, 18.17], [-3.2, 7.27, 7.26], [-3.2, 4.83, 8.2], [-1.6, 6.61, 9.1], [-3.2, 8.42, 10.09], [-3.2, 6.01, 11.12], [-1.6, 7.8, 12.08], [-1.6, 5.4, 13.09], [-3.22, 7.19, 14.02], [-3.2, 4.77, 15.1], [-1.63, 6.58, 16.0], [-4.8, 4.1, 17.28], [-3.33, 6.09, 17.76], [-1.6, 3.05, 7.26], [-1.6, 0.61, 8.2], [-9.61, 2.4, 9.1], [-1.6, 4.21, 10.09], [-1.6, 1.79, 11.12], [-9.61, 3.59, 12.08], [-0.01, 1.2, 13.06], [-1.62, 3.0, 14.06], [-1.65, 0.6, 15.01], [-9.6, 2.42, 16.03], [-3.21, 0.0, 16.87], [-1.45, 1.66, 17.79], [-9.61, 7.27, 7.26], [-9.61, 4.83, 8.2], [-8.01, 6.61, 9.1], [-9.61, 8.42, 10.09], [-9.61, 6.01, 11.12], [-8.01, 7.8, 12.08], [-8.01, 5.4, 13.09], [0.01, 7.19, 14.04], [-9.6, 4.77, 15.15], [-8.06, 6.53, 16.12], [-1.61, 4.24, 17.07], [-0.24, 6.37, 18.29], [-8.01, 3.05, 7.26], [-8.01, 0.61, 8.2], [-6.4, 2.4, 9.1], [-8.01, 4.21, 10.09], [-8.01, 1.79, 11.12], [-6.41, 3.59, 12.08], [-6.41, 1.19, 13.06], [-8.0, 3.0, 14.06], [-8.01, 0.58, 15.01], [-6.38, 2.38, 16.05], [-0.08, 8.36, 16.79], [-8.08, 1.46, 17.79], [-1.8, 1.06, 31.19], [-2.26, 2.47, 29.94], [-8.39, 1.06, 29.29], [-1.02, 2.47, 28.5], [-9.41, 1.07, 27.52], [-8.22, 2.47, 26.57], [-1.05, 1.06, 26.01], [-2.19, 2.47, 25.0], [-8.09, 1.07, 24.03], [-0.87, 2.47, 23.52], [-9.43, 1.07, 22.38], [-8.17, 2.52, 21.6], [-1.12, 1.06, 20.96], [-2.37, 2.55, 19.95], [-8.22, 1.19, 19.46], [-6.61, 1.06, 31.19], [-7.07, 2.47, 29.94], [-3.58, 1.06, 29.29], [-5.83, 2.47, 28.5], [-4.61, 1.07, 27.52], [-3.42, 2.47, 26.57], [-5.85, 1.06, 26.01], [-6.99, 2.47, 25.0], [-3.3, 1.06, 24.02], [-5.64, 2.46, 23.48], [-4.65, 0.94, 22.39], [-3.57, 2.46, 21.64], [-5.96, 1.01, 20.97], [-6.86, 2.64, 19.88], [-3.74, 0.98, 19.06], [-1.8, 6.68, 31.19], [-2.26, 8.09, 29.94], [-8.39, 6.68, 29.29], [-1.02, 8.09, 28.5], [-9.41, 6.69, 27.52], [-8.22, 8.09, 26.57], [-1.05, 6.68, 26.01], [-2.19, 8.09, 25.0], [-8.11, 6.69, 24.05], [-0.86, 8.13, 23.54], [-9.47, 6.8, 22.41], [-8.24, 8.07, 21.53], [-1.18, 6.73, 21.03], [-2.12, 8.18, 19.69], [-8.55, 6.64, 19.4], [-6.61, 6.68, 31.19], [-7.07, 8.09, 29.94], [-3.58, 6.68, 29.29], [-5.83, 8.09, 28.5], [-4.61, 6.69, 27.52], [-3.42, 8.09, 26.57], [-5.85, 6.68, 26.01], [-6.99, 8.09, 25.0], [-3.28, 6.69, 24.01], [-5.67, 8.07, 23.53], [-4.57, 6.69, 22.41], [-3.43, 8.13, 21.43], [-5.89, 6.74, 20.99], [-6.99, 7.95, 19.79], [-3.44, 6.59, 19.38], [-1.8, 3.87, 31.19], [-2.26, 5.28, 29.94], [-8.39, 3.87, 29.29], [-1.02, 5.28, 28.5], [-9.41, 3.88, 27.52], [-8.22, 5.28, 26.57], [-1.05, 3.87, 26.01], [-2.19, 5.28, 25.0], [-8.13, 3.87, 24.08], [-0.84, 5.28, 23.48], [-9.39, 3.79, 22.47], [-8.34, 5.3, 21.68], [-1.11, 3.79, 21.04], [-2.11, 5.15, 19.9], [-8.35, 3.89, 19.25], [-6.61, 3.87, 31.19], [-7.07, 5.28, 29.94], [-3.58, 3.87, 29.29], [-5.83, 5.28, 28.5], [-4.61, 3.88, 27.52], [-3.42, 5.28, 26.57], [-5.85, 3.87, 26.01], [-6.99, 5.28, 25.0], [-3.32, 3.87, 24.07], [-5.68, 5.31, 23.53], [-4.58, 3.97, 22.51], [-3.38, 5.22, 21.59], [-5.91, 3.92, 21.09], [-7.08, 5.27, 20.0], [-3.73, 3.85, 19.25]], "largest_force_eV_per_A": 0.078}, "notes_on_the_results": {"warnings": ["Alone, the slab of TaO₂ has rearranged, moving an atom of O by 1.3 Å. Its bare levels are that slab's, and the work is measured against it."]}, "run_times": ["structure search with the learned potential PET-MAD and D3 (162 atoms): 275 s on 16 vCPUs (Intel Xeon).", "r²SCAN+rVV10 relaxation of a slab in our DFT code, 3 runs (72 to 162 atoms): 43 to 454 s each on 16 vCPUs (AMD EPYC, Intel Xeon).", "r²SCAN+rVV10 single point of a slab in our DFT code, 3 runs (72 to 162 atoms): 28 to 407 s each on 16 vCPUs (AMD EPYC)."]}